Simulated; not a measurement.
{"formula": "FeSi2", "space_group": "Cmce", "property": "relaxed structure and ground state", "method": {"name": "BLYP", "program": "dft", "in_general": "The crystal is relaxed with density functional theory in a plane-wave PAW code, using BLYP, a GGA functional, with spin. DFT starts from a learned potential's guess (PET-MAD or PET-OMat) where that lies near the starting structure, and from the starting structure too where the guess goes far. A few collinear magnetic orders are tried wherever a moment survives, and the relaxation keeps the starting symmetry unless such an order lowers it. All this is at 0 K, for perfectly ordered crystals, without zero-point energy, spin–orbit coupling, a Hubbard U or long-range dispersion forces."}, "values": {"volume_Å3_per_atom": 13.07, "density_g_per_cm3": 4.74, "formation_energy_eV_per_atom": -0.171, "band_gap_eV": 0.45, "least_direct_gap_eV": 0.48, "magnetic_order": "none"}, "structure": {"cell": {"a": 10.082, "b": 7.849, "c": 7.931}, "sites": [["Fe", "8d", 0.2191, 0, 0], ["Fe", "8f", 0, 0.1957, 0.1898], ["Si", "16g", 0.1267, 0.042, 0.7293], ["Si", "16g", 0.1272, 0.2275, 0.4535]], "relaxed_in": "BLYP", "starting_structure": "a measured one from the Crystallography Open Database", "before_relaxation": {"space_group": "Cmce", "cell": {"a": 9.863, "b": 7.791, "c": 7.833}, "sites": [["Fe", "8d", 0.2146, 0, 0], ["Fe", "8f", 0, 0.1914, 0.1851], ["Si", "16g", 0.1273, 0.045, 0.7261], ["Si", "16g", 0.1282, 0.2254, 0.4488]]}}, "measured": ["Measured at an unlisted temperature: a = 9.863 Å, b = 7.791 Å and c = 7.833 Å (Dusausoy et al., Acta Crystallographica B 27, 1209, 1971; COD 2106045). The relaxed volume is 4.3% larger. In the measured cell, the relaxed fractional coordinates put every atom within 0.05 Å of its measured place."], "notes_on_the_results": {"notes": ["Relaxed FeSi₂: space group Cmce, 24 atoms in the primitive cell, 13.07 Å³ per atom, 4.74 g/cm³", "Neighbours: Fe1 has 8 Si (4 at 2.36, 2 at 2.39 and 2 at 2.42 Å) [distorted cube]. Fe2 has 8 Si (4 at 2.35, 2 at 2.44 and 2 at 2.47 Å) [distorted cube]. Si1 has 4 Fe at 2.35 to 2.44 Å and 5 Si at 2.51 to 2.63 Å. Si2 has 4 Fe at 2.35 to 2.47 Å and 5 Si at 2.54 to 2.63 Å. The shortest Fe–Fe distance is 3.08 Å.", "Formation energy: −0.171 eV per atom, from ferromagnetic bcc Fe (space group Im-3m) and Si (space group Fd-3m).", "Magnetism: no moments survive from a start with parallel spins.", "Band gap (BLYP): 0.45 eV, indirect, from the zone-boundary point k = (1, 0, 0) to a point near k = (0, 0, 0.16). The least direct gap is 0.48 eV, at the zone-boundary point k = (1, 0, 0). Here k is in the reciprocal axes of the conventional cell."]}, "run_times": {"this_calculation": ["BLYP single point, 2 runs (24 atoms): 13 s (36 k-points, spin-polarised) and 14 s (128 k-points) on 4 vCPUs (AMD EPYC).", "BLYP relaxation (24 atoms, 60 k-points, 7 steps): 10 s on 16 vCPUs (AMD EPYC).", "BLYP single point with band energies (24 atoms, 72 k-points, bands at 102 k-points): 15 s on 16 vCPUs (AMD EPYC).", "BLYP single point with band energies (24 atoms, 72 k-points, bands at 11 k-points): 13 s on 4 vCPUs (AMD EPYC).", "Together these used 9.3 vCPU-minutes."]}}